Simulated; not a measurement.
{"property": "core-level binding energies and their shifts (XPS)", "surface": "bare GaN(10-10)", "species": "Hhfac (hexafluoroacetylacetone (enol)), after a reaction on the surface. It is split into C5HF6O2 (bonded to the surface's Ga and N) and H (bonded to the surface's N). Within the adsorbate 1 O–H bond opened.", "structure_from": "r²SCAN+rVV10 in our DFT code relaxed it, after a search with a learned potential. That search was for the whole adsorbate and met this product on the way, so other products may lie lower, and the barrier to it wasn't calculated. In that functional it lies at -4.22 eV from the clean slab and the free adsorbate.", "series": ["Core levels of the products of the adsorption of Hhfac on the bare nonpolar faces of hexagonal semiconductors, changing the compound"], "slab": "The slab was cut from the bulk crystal, with 4 bilayers and a bare, relaxed back. The lowest 2 are held. Here its cell has 48 Ga, 48 N, 2 O, 5 C, 6 F and 2 H in all, on 0.99 nm², which makes 1.01 of the added species per nm².", "definition": "A binding energy is the energy that takes one electron out of that atom's core shell, with the other electrons relaxed and the nuclei held, as in the main line of an X-ray photoelectron spectrum (XPS). It counts from the clean face's vacuum level, with the substrate's own lines held where they are on the clean face, as spectra are aligned in practice. A measured spectrum counts from the sample's Fermi level, and so lies several eV lower, so it's the distances between the lines here, the substrate's included, that compare with one. A shift is this line less the other, so that a positive one is a higher binding energy. Its initial-state part is the change in the depth of the shell's Kohn–Sham level without a hole, and its final-state part is the rest, which is negative where the hole is better screened. Satellites, multiplets and vibrations are left out.", "method": "Plane-wave PAW DFT in VASP 6.6.1, in r²SCAN, HSE06 and PBEsol, all on that one structure, with a cutoff of 450 eV, real-space projectors, Gaussian smearing of 0.05 eV, the Γ point, and the Coulomb kernel cut off across the vacuum. The PAW files are Ga_d, N_GW, O, C, F and H. Each energy is the difference of two self-consistent total energies, with and without the hole (ΔSCF). The hole is spherical and has no spin, and the rest of the core is frozen. The runs have no spin. The electron leaves the slab. Our own classical correction turns the thin slab, with a hole in every cell, into a thick solid with one hole. It treats the hole as a charge in a layered dielectric (after Komsa and Pasquarello, Phys. Rev. Lett. 110, 095505, 2013), whose permittivity is the slab's own answer to a field in r²SCAN. With a hole the bands' fillings are held, with few or no empty bands, so VASP's warnings of too few bands and of their order are expected. The energy is minimised until a step gains under 3 meV, or for at most 16 steps (twice, if those still gain over 30), in PBEsol from the ground state's orbitals, and then in each other functional from the last one's. That aims at the state which grows out of the ground state, though where the hole pulls an empty level down, electrons can drift into it. Charges are Bader's, from critic2, and count the hole's own. They're only a rough guide to a shift, since a hole makes its atom's basin swell, and the border between two atoms of one element moves easily. So a species' gain of Bader electrons overstates what the hole draws from the slab, most of all where its atom is bonded to the surface. A bond here is a distance within about 0.4 Å of the sum of two covalent radii.", "scale": "The calculation gives only differences, so each functional is made to match one measured line of each element, which no shift depends on: F 1s at 694.31 eV in HF gas (as given by Beach, 1985); O 1s at 539.9 eV in H2O gas (as given by Ozaki et al., 2016); C 1s at 290.84 eV in CH4 gas (as given by Wang and Chong, 2025); Ga 2p3/2 at 1116.4 eV from the Fermi level in gallium (as given by the X-Ray Data Booklet), with HSE06 made to match r²SCAN on GaMe3 gas instead; N 1s at 405.52 eV in NH3 gas (as given by Jana and Herbert, 2023). ", "known_errors": "Our lab check was on OH, water and small molecules on oxides, half of them on TiO₂. r²SCAN missed 14 measured shifts between two lines of one element in one sample by 0.30 eV on average, or 11% of their mean size (HSE06 by 0.31 eV and PBEsol by 0.29 eV), and by 1.1 at most, and had the right sign in 14 of the 14 of 0.2 eV or more. It missed 4 distances between lines of unlike elements by 0.34 eV on average, or 0.16% (HSE06 by 0.26 eV and PBEsol by 0.53 eV), and by 0.5 at most. That met our own marks. It had no case like this one, with such a species on this sort of substrate, so these values' errors may be larger. The scale of Ga is set in a metallic crystal, and carries over to other materials less well. On such scales r²SCAN's binding energies of gases were off from measurements by -0.1 to +0.1 eV for Sn, -1.2 to -0.3 eV for Ti, -1.1 to -0.3 eV for Cr, +0.3 to +0.4 eV for Fe and +0.2 to +0.9 eV for Co (at most 0.3%), and no other element was tested. A distance between such a line and another element's has that error too, and shifts between like compounds should be surer. On the molecules by which we chose the PAW files, r²SCAN's shifts differed on average from those of all-electron PySCF, whose whole core relaxes, by 0.03 eV for F (3%; 8 molecules; 0.01 eV in the final-state part alone), 0.03 eV for O (2%; 8 molecules; 0.05 eV in the final-state part alone), 0.05 eV for C (1%; 10 molecules; 0.03 eV in the final-state part alone), 0.04 eV for Ga (2%; 4 molecules; 0.29 eV in the final-state part alone) and 0.04 eV for N (1%; 8 molecules; 0.02 eV in the final-state part alone). In tests on a few insulators and semiconductors, a line moved by 0.03 eV on average and 0.16 at most with the holes twice as far apart, at the same coverage (21 holes, in PBEsol); by 0.03 eV on average and 0.10 at most with a thicker slab (9 holes, in PBEsol); by 0.01 eV on average and 0.08 at most with a finer k-mesh (15 holes, in PBEsol); by 0.03 eV on average and 0.13 at most with a cutoff of 600 eV and exact projectors (9 holes, in r²SCAN). Between our thin slabs of one compound, the distance of the substrate's own lines from each other varies by up to about 0.4 eV (0.7 in SrTiO₃). No shift of a surface species from a free molecule was checked against measurements, and such a one also has the error of the face's vacuum level. The lines are for this coverage, and include the field of the species in the other cells. In three PBEsol tests outside metals, a quarter of the coverage moved a line by 0.14 to 0.37 eV, or 14 to 27% of the species' change to the vacuum level. A line also depends on its structure: bonds 0.02 Å shorter moved one molecule's Hf 4f by 0.22 eV.", "substrate": {"about": "Its own lines are of a hole on one atom near the clean slab's middle, which is only 5 Å under its outermost atoms, moved by their initial-state shifts to the mean of that element's atoms there.", "binding_energy_eV": {"Ga 2p3/2": {"r²SCAN": 1121.56, "HSE06": 1121.52, "PBEsol": 1121.49}, "N 1s": {"r²SCAN": 401.79, "HSE06": 401.79, "PBEsol": 402.08}}, "electronic_permittivity_in_the_slab's_middle_in_r²SCAN": 5.9, "change_of_the_vacuum_level_from_the_clean_face's_in_r²SCAN_eV": 0.34}, "lines": [{"line": "F 1s", "atom": "F1", "which_is": "F in C5HF6O2, bonded to C, and to Ga of the surface", "atoms_like_it_with_itself": 1, "bond_lengths_ang": {"C": [1.47], "surface Ga": [2.13]}, "height_over_the_clean_face's_outermost_heavy_atom_ang": 1.9, "binding_energy_eV": {"r²SCAN": 692.58, "HSE06": 692.56, "PBEsol": 692.51}, "shifts": [{"from": "free Hhfac's F bonded to C (the mean of 6 such atoms, at 694.49 eV in r²SCAN, which lie from 694.41 to 694.63)", "eV": {"r²SCAN": -1.91, "HSE06": -1.97, "PBEsol": -1.94}, "initial-state_part_in_r²SCAN_eV": 0.37, "final-state_part_in_r²SCAN_eV": -2.28}], "in_r²SCAN": {"bader_charge_without_and_with_the_hole_e": [-0.65, 0.02], "species'_gain_of_bader_electrons_with_the_hole": 0.16, "correction_for_the_hole's_images_already_included_eV": 3.57}}, {"line": "O 1s", "atom": "O2", "which_is": "O in C5HF6O2, bonded to C, and to Ga of the surface", "atoms_like_it_with_itself": 1, "bond_lengths_ang": {"C": [1.38], "surface Ga": [1.89]}, "height_over_the_clean_face's_outermost_heavy_atom_ang": 1.5, "binding_energy_eV": {"r²SCAN": 535.77, "HSE06": 535.69, "PBEsol": 535.91}, "shifts": [{"from": "free Hhfac's O bonded to C", "eV": {"HSE06": -3.22, "PBEsol": -3.03}, "initial-state_part_in_r²SCAN_eV": -1.65, "final-state_part_in_r²SCAN_eV": -1.48}], "in_r²SCAN": {"bader_charge_without_and_with_the_hole_e": [-1.23, -0.72], "species'_gain_of_bader_electrons_with_the_hole": 0.35, "correction_for_the_hole's_images_already_included_eV": 3.38}}, {"line": "O 1s", "atom": "O3", "which_is": "O in C5HF6O2, bonded to C, and to Ga of the surface", "atoms_like_it_with_itself": 1, "bond_lengths_ang": {"C": [1.32], "surface Ga": [1.87]}, "height_over_the_clean_face's_outermost_heavy_atom_ang": 1.8, "binding_energy_eV": {"r²SCAN": 536.75, "HSE06": 536.64, "PBEsol": 536.85}, "shifts": [{"from": "free Hhfac's O bonded to C", "eV": {"r²SCAN": -2.16, "HSE06": -2.27, "PBEsol": -2.1}, "initial-state_part_in_r²SCAN_eV": -0.82, "final-state_part_in_r²SCAN_eV": -1.34}], "in_r²SCAN": {"bader_charge_without_and_with_the_hole_e": [-1.2, -0.71], "species'_gain_of_bader_electrons_with_the_hole": 0.25, "correction_for_the_hole's_images_already_included_eV": 3.5}}, {"line": "C 1s", "atom": "C4", "which_is": "C in C5HF6O2, bonded to O and 2 C, and to N of the surface", "atoms_like_it_with_itself": 1, "bond_lengths_ang": {"O": [1.38], "C": [1.52, 1.56], "surface N": [1.53]}, "height_over_the_clean_face's_outermost_heavy_atom_ang": 1.5, "binding_energy_eV": {"r²SCAN": 292.6, "HSE06": 292.7, "PBEsol": 292.61}, "shifts": [{"from": "free Hhfac's C bonded to O and 2 C (the mean of 2 such atoms, at 294.40 eV in r²SCAN, which lie from 294.33 to 294.47)", "eV": {"r²SCAN": -1.8, "HSE06": -1.91, "PBEsol": -1.7}, "initial-state_part_in_r²SCAN_eV": -0.26, "final-state_part_in_r²SCAN_eV": -1.54}], "in_r²SCAN": {"bader_charge_without_and_with_the_hole_e": [0.96, -0.13], "species'_gain_of_bader_electrons_with_the_hole": 0.62, "correction_for_the_hole's_images_already_included_eV": 3.46}}, {"line": "F 1s", "atom": "F5", "which_is": "F in C5HF6O2, bonded to C", "atoms_like_it_with_itself": 3, "bond_lengths_ang": {"C": [1.34]}, "height_over_the_clean_face's_outermost_heavy_atom_ang": 2.4, "binding_energy_eV": {"r²SCAN": 692.47, "HSE06": 692.42, "PBEsol": 692.44}, "shifts": [{"from": "free Hhfac's F bonded to C (the mean of 6 such atoms, at 694.49 eV in r²SCAN, which lie from 694.41 to 694.63)", "eV": {"r²SCAN": -2.02, "HSE06": -2.11, "PBEsol": -2.01}, "initial-state_part_in_r²SCAN_eV": -0.6, "final-state_part_in_r²SCAN_eV": -1.42}], "in_r²SCAN": {"bader_charge_without_and_with_the_hole_e": [-0.68, 0.05], "species'_gain_of_bader_electrons_with_the_hole": 0.17, "range_of_the_like_atoms'_initial-state_shifts_from_this_one_eV": [-0.19, 0.02], "correction_for_the_hole's_images_already_included_eV": 3.61}}, {"line": "F 1s", "atom": "F6", "which_is": "F in C5HF6O2, bonded to C", "atoms_like_it_with_itself": 2, "bond_lengths_ang": {"C": [1.31]}, "height_over_the_clean_face's_outermost_heavy_atom_ang": 3.7, "binding_energy_eV": {"r²SCAN": 693.63, "HSE06": 693.61, "PBEsol": 693.6}, "shifts": [{"from": "free Hhfac's F bonded to C (the mean of 6 such atoms, at 694.49 eV in r²SCAN, which lie from 694.41 to 694.63)", "eV": {"r²SCAN": -0.86, "HSE06": -0.92, "PBEsol": -0.85}, "initial-state_part_in_r²SCAN_eV": 0.22, "final-state_part_in_r²SCAN_eV": -1.08}], "in_r²SCAN": {"bader_charge_without_and_with_the_hole_e": [-0.65, 0.07], "species'_gain_of_bader_electrons_with_the_hole": 0.18, "range_of_the_like_atoms'_initial-state_shifts_from_this_one_eV": [0.0, 0.16], "correction_for_the_hole's_images_already_included_eV": 3.86}}, {"line": "C 1s", "atom": "C7", "which_is": "C in C5HF6O2, bonded to 3 F and C", "atoms_like_it_with_itself": 1, "bond_lengths_ang": {"F": [1.34, 1.34, 1.35], "C": [1.56]}, "height_over_the_clean_face's_outermost_heavy_atom_ang": 2.4, "binding_energy_eV": {"r²SCAN": 296.51, "HSE06": 296.7, "PBEsol": 296.35}, "shifts": [{"from": "free Hhfac's C bonded to 3 F and C (the mean of 2 such atoms, at 298.93 eV in r²SCAN, which lie from 298.76 to 299.11)", "eV": {"r²SCAN": -2.43, "HSE06": -2.5, "PBEsol": -2.37}, "initial-state_part_in_r²SCAN_eV": -0.84, "final-state_part_in_r²SCAN_eV": -1.59}], "in_r²SCAN": {"bader_charge_without_and_with_the_hole_e": [1.82, 0.92], "species'_gain_of_bader_electrons_with_the_hole": 0.25, "correction_for_the_hole's_images_already_included_eV": 3.59}}, {"line": "C 1s", "atom": "C8", "which_is": "C in C5HF6O2, bonded to 3 F and C", "atoms_like_it_with_itself": 1, "bond_lengths_ang": {"F": [1.31, 1.32, 1.47], "C": [1.5]}, "height_over_the_clean_face's_outermost_heavy_atom_ang": 3.0, "rerun": "So r²SCAN and HSE06 were run again from r²SCAN's own ground state, which stops sooner, with less of that transfer, and those are the values here. Where a transfer is real, the first value may be the better one. PBEsol's correction for the images takes the new dipole too. At first r²SCAN gave 297.20 eV.", "doubt": "Its energy was slow to settle, probably as electrons drifted into a level that the hole pulls down. So every functional's value may include some or all of that transfer, and a measured line may be split, or lie higher. ", "binding_energy_eV": {"r²SCAN": 297.39, "HSE06": 297.69, "PBEsol": 297.15}, "shifts": [{"from": "free Hhfac's C bonded to 3 F and C (the mean of 2 such atoms, at 298.93 eV in r²SCAN, which lie from 298.76 to 299.11)", "eV": {"r²SCAN": -1.54, "HSE06": -1.51, "PBEsol": -1.57}, "initial-state_part_in_r²SCAN_eV": 0.06, "final-state_part_in_r²SCAN_eV": -1.6}], "in_r²SCAN": {"bader_charge_without_and_with_the_hole_e": [1.71, 0.8], "species'_gain_of_bader_electrons_with_the_hole": 0.24, "correction_for_the_hole's_images_already_included_eV": 3.69}}, {"line": "C 1s", "atom": "C9", "which_is": "C in C5HF6O2, bonded to O and 2 C", "atoms_like_it_with_itself": 1, "bond_lengths_ang": {"O": [1.32], "C": [1.35, 1.5]}, "height_over_the_clean_face's_outermost_heavy_atom_ang": 2.4, "binding_energy_eV": {"r²SCAN": 291.77, "HSE06": 291.85, "PBEsol": 291.77}, "shifts": [{"from": "free Hhfac's C bonded to O and 2 C (the mean of 2 such atoms, at 294.40 eV in r²SCAN, which lie from 294.33 to 294.47)", "eV": {"r²SCAN": -2.63, "HSE06": -2.76, "PBEsol": -2.54}, "initial-state_part_in_r²SCAN_eV": -1.18, "final-state_part_in_r²SCAN_eV": -1.45}], "in_r²SCAN": {"bader_charge_without_and_with_the_hole_e": [0.55, -0.5], "species'_gain_of_bader_electrons_with_the_hole": 0.26, "correction_for_the_hole's_images_already_included_eV": 3.57}}, {"line": "C 1s", "atom": "C10", "which_is": "C in C5HF6O2, bonded to H and 2 C", "atoms_like_it_with_itself": 1, "bond_lengths_ang": {"H": [1.08], "C": [1.35, 1.52]}, "height_over_the_clean_face's_outermost_heavy_atom_ang": 2.3, "binding_energy_eV": {"r²SCAN": 289.37, "HSE06": 289.41, "PBEsol": 289.48}, "shifts": [{"from": "free Hhfac's C bonded to H and 2 C", "eV": {"r²SCAN": -2.41, "HSE06": -2.42, "PBEsol": -2.33}, "initial-state_part_in_r²SCAN_eV": -0.71, "final-state_part_in_r²SCAN_eV": -1.7}], "in_r²SCAN": {"bader_charge_without_and_with_the_hole_e": [0.09, -1.17], "species'_gain_of_bader_electrons_with_the_hole": 0.26, "correction_for_the_hole's_images_already_included_eV": 3.57}}, {"line": "Ga 2p3/2", "atom": "Ga11", "which_is": "surface Ga bonded to 3 N, and to O of the species", "atoms_like_it_with_itself": 1, "bond_lengths_ang": {"N": [1.85, 1.98, 1.98], "species O": [1.89]}, "height_over_the_clean_face's_outermost_heavy_atom_ang": 0.0, "binding_energy_eV": {"r²SCAN": 1121.6, "HSE06": 1121.57, "PBEsol": 1121.52}, "shifts": [{"from": "the substrate's own line", "eV": {"r²SCAN": 0.03, "HSE06": 0.06, "PBEsol": 0.03}, "initial-state_part_in_r²SCAN_eV": -0.29, "final-state_part_in_r²SCAN_eV": 0.32}], "in_r²SCAN": {"bader_charge_without_and_with_the_hole_e": [1.69, 2.02], "correction_for_the_hole's_images_already_included_eV": 3.17}}, {"line": "Ga 2p3/2", "atom": "Ga12", "which_is": "surface Ga bonded to 3 N, and to O of the species", "atoms_like_it_with_itself": 1, "bond_lengths_ang": {"N": [1.91, 1.94, 1.98], "species O": [1.87]}, "height_over_the_clean_face's_outermost_heavy_atom_ang": 0.0, "binding_energy_eV": {"r²SCAN": 1122.32, "HSE06": 1122.32, "PBEsol": 1122.2}, "shifts": [{"from": "the substrate's own line", "eV": {"r²SCAN": 0.76, "HSE06": 0.8, "PBEsol": 0.71}, "initial-state_part_in_r²SCAN_eV": 0.46, "final-state_part_in_r²SCAN_eV": 0.3}], "in_r²SCAN": {"bader_charge_without_and_with_the_hole_e": [1.7, 2.02], "correction_for_the_hole's_images_already_included_eV": 3.22}}, {"line": "N 1s", "atom": "N13", "which_is": "surface N bonded to 3 Ga, and to C of the species", "atoms_like_it_with_itself": 1, "bond_lengths_ang": {"Ga": [1.98, 1.98, 1.98], "species C": [1.53]}, "height_over_the_clean_face's_outermost_heavy_atom_ang": 0.1, "binding_energy_eV": {"r²SCAN": 402.76, "HSE06": 402.8, "PBEsol": 402.99}, "shifts": [{"from": "the substrate's own line", "eV": {"r²SCAN": 0.97, "HSE06": 1.01, "PBEsol": 0.91}, "initial-state_part_in_r²SCAN_eV": 0.65, "final-state_part_in_r²SCAN_eV": 0.32}], "in_r²SCAN": {"bader_charge_without_and_with_the_hole_e": [-1.38, -1.23], "correction_for_the_hole's_images_already_included_eV": 3.24}}, {"line": "N 1s", "atom": "N14", "which_is": "surface N bonded to H and 3 Ga", "atoms_like_it_with_itself": 1, "bond_lengths_ang": {"H": [1.02], "Ga": [1.91, 1.96, 1.96]}, "height_over_the_clean_face's_outermost_heavy_atom_ang": 0.0, "binding_energy_eV": {"r²SCAN": 403.05, "HSE06": 403.07, "PBEsol": 403.2}, "shifts": [{"from": "the substrate's own line", "eV": {"r²SCAN": 1.26, "HSE06": 1.28, "PBEsol": 1.12}, "initial-state_part_in_r²SCAN_eV": 0.63, "final-state_part_in_r²SCAN_eV": 0.63}], "in_r²SCAN": {"bader_charge_without_and_with_the_hole_e": [-1.5, -1.34], "correction_for_the_hole's_images_already_included_eV": 3.18}}, {"line": "Ga 2p3/2", "atom": "Ga15", "which_is": "surface Ga bonded to 3 N, and to F of the species", "atoms_like_it_with_itself": 1, "bond_lengths_ang": {"N": [1.87, 1.88, 1.91], "species F": [2.13]}, "height_over_the_clean_face's_outermost_heavy_atom_ang": -0.2, "binding_energy_eV": {"r²SCAN": 1122.96, "HSE06": 1122.98, "PBEsol": 1122.78}, "shifts": [{"from": "the substrate's own line", "eV": {"r²SCAN": 1.39, "HSE06": 1.47, "PBEsol": 1.29}, "initial-state_part_in_r²SCAN_eV": 1.15, "final-state_part_in_r²SCAN_eV": 0.24}], "in_r²SCAN": {"bader_charge_without_and_with_the_hole_e": [1.66, 1.97], "correction_for_the_hole's_images_already_included_eV": 3.14}}], "agreement_of_the_functionals": {"shifts_whose_sign_they_agree_on": 14, "shifts_whose_sign_they_disagree_on": 0, "other_shifts_within_0.1_eV_of_zero_in_one_or_more": 1, "their_mean_span": "0.12 eV, or 7% of the shifts' mean size"}, "clean_face's_top_atoms'_binding_energies_in_r²SCAN_eV": ["N bonded to 3 Ga, 0.0 Å deep: 400.98", "Ga bonded to 3 N, 0.3 Å deep: 1122.21", "Ga bonded to 4 N, 0.8 Å deep: 1121.22", "N bonded to 4 Ga, 0.9 Å deep: 402.21"], "structure": {"about": "In Å, with z along the outward normal. The atoms with lines are numbered, and the rest of the species and the slab's nearest atoms follow.", "cell_ang": [[10.845, 0.0, 0.0], [-4.937, 9.095, 0.0], [0.0, 0.0, 23.0]], "atoms": ["F1 0.00 0.00 0.00", "O2 0.34 5.32 -0.44", "O3 2.43 1.52 -0.08", "C4 1.28 4.32 -0.38", "F5 3.55 4.10 0.49", "F6 1.28 -0.05 1.78", "C7 2.46 4.90 0.47", "C8 0.55 0.80 1.11", "C9 1.31 1.94 0.47", "C10 0.73 3.15 0.42", "Ga11 0.14 6.55 -1.86", "Ga12 2.63 2.08 -1.85", "N13 1.70 3.83 -1.77", "N14 -1.06 2.19 -1.94", "Ga15 -0.13 0.52 -2.06", "F -0.52 1.14 1.81", "F 2.85 6.13 0.05", "F 2.06 5.05 1.73", "H -0.17 3.36 0.98", "H -1.19 2.43 -0.96", "N -0.71 8.20 -1.87", "N 1.58 0.73 -2.78", "N -1.23 -0.82 -2.78", "N 4.32 2.18 -2.73", "Ga 0.02 3.59 -2.78", "Ga -2.82 1.98 -2.77", "Ga 2.85 5.10 -2.75", "N -0.93 5.23 -2.87", "N 1.88 6.75 -2.79", "N 4.55 5.23 -1.98", "Ga -3.03 -0.89 -2.14", "Ga 1.27 1.26 -4.65", "Ga -1.54 -0.25 -4.68", "Ga -2.39 8.08 -2.68", "Ga 0.33 9.53 -2.64", "N 0.33 2.97 -4.60", "N -2.46 1.47 -4.63", "Ga 5.62 6.56 -2.73", "Ga -2.68 5.22 -2.19", "N 7.16 3.71 -2.79", "N -3.85 0.70 -1.88", "Ga 4.02 2.76 -4.63", "Ga 5.38 3.64 -2.16"]}, "run_times": ["the ground state of a slab in VASP, in PBEsol and then r²SCAN and then HSE06, with its answer to a field (111 atoms): 1,896 s on 16 vCPUs (AMD EPYC).", "a core hole of a slab in VASP, in PBEsol and then r²SCAN and then HSE06, 15 runs (111 atoms): 957 to 4,062 s each on 16 vCPUs (AMD EPYC, Intel Xeon).", "a core hole of a slab in VASP, in r²SCAN and then HSE06 (111 atoms): 1,673 s on 16 vCPUs (AMD EPYC)."]}